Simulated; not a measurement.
{"formula": "Ba2PuO3N", "space_group": "Immm", "property": "refractive index and optical absorption", "method": {"name": "r²SCAN by independent particles, moved to HSE06's gap, without excitons, local fields, phonons or spin–orbit coupling", "program": "dft", "known_error": "We have no test on magnets, and in our tests on 54 other crystals with direct gaps over 1.2 eV, it missed the refractive index measured below the gap by 3% on average."}, "notes": ["Spin–orbit coupling, which is left out, splits a partly filled f shell, and may change the gap and this spectrum markedly.", "The onsets share the error of HSE06's gap. We have no test on such magnets, and in our tests on four magnetic dioxides of actinides HSE06 missed the measured gap by 0.3 eV on average.", "The remaining notes are on the crystal's structure and ground state.", "A partly filled 5f shell has several states in r²SCAN, and a calculation can end in one that is up to 0.1 eV per atom above the lowest, with another gap and another ranking of the magnetic orders.", "r²SCAN puts the filled 5f levels of plutonium too high and the empty ones too low, so the real gap may be much wider than r²SCAN's, as it was by 1.5 to 2 eV in our tests of three dioxides.", "r²SCAN can choose the wrong magnetic order, or give one to a crystal that really has none."], "caution": "Some of these results are doubtful; see the notes after them.", "structure": {"cell": {"a": 4.193, "b": 4.424, "c": 13.649}, "sites": [["Ba", "4i", 0, 0, 0.3523], ["Pu", "2a", 0, 0, 0], ["O", "2d", 0.5, 0, 0.5], ["O", "4i", 0, 0, 0.1614], ["N", "2b", 0, 0.5, 0.5]], "relaxed_in": "r²SCAN", "starting_structure": "a calculated one from the Alexandria database"}, "values": {"refractive_index_at_long_wavelengths": 2.21, "electronic_permittivity": 4.89, "refractive_index_at_589_nm": 2.3, "refractive_index_at_589_nm_by_polarisation": {"along a": 2.61, "along b": 2.1, "along c": 2.15}, "birefringence_at_long_wavelengths": 0.427, "birefringence_at_589_nm": 0.511, "abbe_number": 17, "onset_of_direct_absorption_at_1_per_μm_eV": 3.02, "onset_above_band_gap_eV": 0.24, "onset_of_direct_absorption_at_10_per_μm_eV": 4.18, "direct_absorption_at_589_nm_per_μm": 0, "efficiency_of_an_ideal_solar_cell_0.5_μm_thick_by_direct_absorption_percent": 3.8}, "ground_state": {"method": "r²SCAN", "program": "dft", "energy_above_hull_meV_per_atom": 12, "magnetic_order": "antiferromagnetic"}, "notes_on_the_results": {"notes": ["Every transition is moved up by 1.81 eV, which makes the least direct gap 2.78 eV, as in HSE06. That is also its band gap.", "The transition across r²SCAN's least direct gap is forbidden or nearly so: its Kane energy 2|p|²/m is under 0.01 eV. The first transition at that point whose mean Kane energy is 1 eV or more lies 2.13 eV higher.", "Some polarisation reaches 1 per μm at 2.99 eV, and each has done so by 3.09 eV. But they don't all reach it at once until 3.74 eV. By axis, it is first reached at 3.02 eV along a, 3.06 eV along b and 2.99 eV along c.", "Up to 10 eV, the mean ε₂, smoothed by 0.1 eV, has 5 peaks, of which the lowest in energy and the most prominent are 0.29 at 3.1 eV, 7.8 at 4.9 eV, 5.5 at 6.6 eV and 5.0 at 9.6 eV.", "Sunlight (AM1.5G) offers 3.2 mA/cm² above the band gap of 2.78 eV, of which a film 500 nm thick on a mirror, with no reflection at its front, absorbs 1.7. With only the radiative loss of a perfect absorber with that gap, a film's efficiency would be 3.8%. That is as uncertain as the absorption near the edge.", "The shift exceeds the gap that it corrects, so the strength of the absorption near the edge is uncertain. Where that absorption is strong, the index is uncertain too, even at long wavelengths. In a magnet one shift for all transitions is crude, and those within an ion's own shell, which colour many such crystals, are missing. With Pu, spin–orbit coupling could lower the edge by anything from almost nothing to about 1.2 eV, and no value from this spectrum is corrected for that. If p, d or f levels of Pu form a band edge, spin–orbit coupling mixes them, which can brighten a weak or forbidden transition, though not one that parity forbids, and can shrink the spread between polarisations. r²SCAN misplaces the f levels of Pu, so the transitions from or to them are unreliable.", "The order of its spins splits polarisations that the given structure makes alike, so the spread of the onsets is unsure, and the birefringence may owe something to that order.", "The remaining notes are on the crystal's structure and ground state.", "The ground state's moments on plutonium are the spins alone, without the orbital moments that spin–orbit coupling brings. The real moments on plutonium, and their order, may be quite different, or they may vanish."]}, "run_times": {"this_property": ["HSE06 single point with band energies, 2 runs (14 atoms, 32 k-points, bands at 2 k-points, spin-polarised): 2.4 to 4.3 min each on 16 vCPUs.", "PBEsol+U single point, 2 runs (14 atoms, 20 k-points, spin-polarised): 9 to 17 s each on 4 vCPUs.", "PBEsol+U search for the lowest filling of the orbitals (14 atoms, 20 k-points, spin-polarised, light settings): 30 s on 4 vCPUs (AMD EPYC).", "r²SCAN single point with independent-particle optics, 2 runs (14 atoms, 144 k-points, spin-polarised): 3.1 min (1 k-point for the optics, 64 empty bands) and 25 min (95 empty bands, k·p interpolation between the k-points) on 16 vCPUs (Intel Xeon).", "Together these used 9.4 vCPU-hours."]}}